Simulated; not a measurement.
{"formula": "Sn2B2O5", "space_group": "P1", "property": "Pockels effect", "method": {"name": "r²SCAN perturbation theory for χ⁽²⁾, the Raman tensors, the Born charges and the vibrations at Γ, in a clamped cell at 0 K and at low optical frequency", "program": "The DFT code, with our own scripts for combining those by Veithen, Gonze and Ghosez's formula", "known_error": "In our tests on ten bulk crystals with gaps over 1.5 eV in r²SCAN, a main entry was typically 16% from the measured one and 0.6 to 1.3 times it, but three or four times off against films of AlN and GaN, and other entries were rougher."}, "notes": ["r is in Voigt's notation, with x along a and y in the plane of a and b. Symmetry gives the entries that aren't listed, and all change sign in the inverted crystal.", "Each largest value is over all polarisations of the light and directions of the field. The field's sense, which isn't given, is the one that makes r positive, and its parts' signs follow that.", "A field E changes the refractive index n by −n³rE/2.", "The electrons' and the ions' parts are given for the six largest entries only.", "Where a cation has a lone pair, as Pb, Bi and Sn can, r²SCAN can greatly overstate the polar distortion, as it did in PbTiO₃ and Sn₂P₂S₆.", "The values leave out spin–orbit coupling.", "The remaining notes are on the crystal's structure and ground state.", "The gap in r²SCAN is typically 20 to 30% too narrow, by our tests."], "structure": {"cell": {"a": 6.851, "b": 7.158, "c": 7.808, "alpha": 76.76, "beta": 77.17, "gamma": 72.99}, "sites": [["Sn", "1a", 0, 0, 0], ["Sn", "1a", 0.003, 0.0504, 0.5154], ["Sn", "1a", 0.1807, 0.5266, 0.3263], ["Sn", "1a", 0.5665, 0.9472, 0.8605], ["Sn", "1a", 0.6698, 0.468, 0.648], ["Sn", "1a", 0.7456, 0.4684, 0.179], ["B", "1a", 0.0379, 0.6313, 0.7962], ["B", "1a", 0.1864, 0.2974, 0.6969], ["B", "1a", 0.1968, 0.3375, 1.0013], ["B", "1a", 0.4974, 0.8446, 0.3984], ["B", "1a", 0.5226, 0.1455, 0.1619], ["B", "1a", 0.533, 0.1466, 0.4837], ["O", "1a", 0.0143, 0.259, 0.0804], ["O", "1a", 0.0453, 0.1679, 0.7296], ["O", "1a", 0.0676, 0.5101, 0.6732], ["O", "1a", 0.1181, 0.5547, 0.9507], ["O", "1a", 0.3061, 0.2517, 0.8409], ["O", "1a", 0.3227, 0.2792, 0.521], ["O", "1a", 0.3335, 0.3052, 0.1322], ["O", "1a", 0.4745, 0.9525, 0.2322], ["O", "1a", 0.5006, 0.6479, 0.4407], ["O", "1a", 0.5268, 0.9387, 0.5238], ["O", "1a", 0.6173, 0.2021, 0.2935], ["O", "1a", 0.6654, 0.1646, 0.6024], ["O", "1a", 0.6719, 0.1241, 0.9962], ["O", "1a", 0.903, 0.4072, 0.4052], ["O", "1a", 0.9259, 0.8256, 0.7657]], "relaxed_in": "r²SCAN", "starting_structure": "a guess, made by putting other elements into another crystal's structure, and relaxing or resizing it with learned potentials"}, "values": {"largest_r_pm_per_V": 2.02, "largest_n3r_pm_per_V": 18.4, "largest_n3r_over_the_permittivity_along_the_field_pm_per_V": 1.3, "of_the_largest_r": {"light_polarised": "at θ = 76° from z and φ = −81° from x", "field": "at θ = 17° from z and φ = −48° from x", "electrons_part_pm_per_V": 0.07, "ions_part_pm_per_V": 1.96, "clamped_permittivity_along_the_field": 15.0, "vibrations_that_give_most": [{"frequency_cm-1": 87, "part_pm_per_V": 1.2, "kinetic_energy": "89% on Sn"}, {"frequency_cm-1": 160, "part_pm_per_V": 0.83, "kinetic_energy": "51% on Sn and 40% on O"}]}, "of_the_largest_n3r_over_the_permittivity": {"light_polarised": "at θ = 64° from z and φ = −74° from x", "field": "at θ = 44° from z and φ = −44° from x", "refractive_index": 2.093, "r_pm_per_V": 1.88, "electrons_part_pm_per_V": -0.05, "ions_part_pm_per_V": 1.93, "clamped_permittivity_along_the_field": 13.2, "vibrations_that_give_most": [{"frequency_cm-1": 87, "part_pm_per_V": 1.22, "kinetic_energy": "89% on Sn"}]}, "r_pm_per_V": {"r23": -1.86, "r11": -1.36, "r13": 0.87, "r51": -0.56, "r32": 0.52, "r31": -0.48, "r41": 0.47, "r42": -0.46, "r63": 0.37, "r33": 0.33, "r43": 0.31, "r62": -0.19, "r22": 0.17, "r21": -0.12, "r53": -0.11, "r61": -0.08, "r52": -0.05, "r12": -0.01}, "electrons_parts_pm_per_V": {"r23": -0.12, "r11": -0.73, "r13": -0.06, "r51": -0.06, "r32": 0.09, "r31": -0.28}, "ions_parts_pm_per_V": {"r23": -1.74, "r11": -0.62, "r13": 0.93, "r51": -0.51, "r32": 0.42, "r31": -0.2}, "refractive_indices_for_light_polarised": {"at θ = 78° from z and φ = −163° from x": 2.044, "at θ = 46° from z and φ = 96° from x": 2.071, "at θ = 46° from z and φ = −61° from x": 2.097}}, "ground_state": {"method": "r²SCAN", "program": "dft", "energy_above_hull_meV_per_atom": 31, "magnetic_order": "none"}, "notes_on_the_results": {"notes": ["The electrons' response keeps r²SCAN's own gap, which is about 2.6 eV on its k-mesh, though a mesh can miss the band edges. The cell is clamped, as above its acoustic resonances, so the part that a piezoelectric strain adds is left out.", "The product n³r is largest for about the same light and field as r."]}, "run_times": {"this_property": ["r²SCAN DFPT Raman tensors and χ⁽²⁾ with their ground state (27 atoms, 48 k-points, further k-points of its own for the field's response): 8.1 min on 16 vCPUs (Intel Xeon).", "r²SCAN DFPT Γ-point phonons, permittivity and Born charges with their ground state (27 atoms, 48 k-points, further k-points of its own for the field's response): 7.0 min on 16 vCPUs (Intel Xeon).", "Together these used 4.0 vCPU-hours."]}}